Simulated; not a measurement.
{"property": "capture of carriers at a defect's level", "host": "wurtzite AlN", "formula": "AlN", "space_group": "P6_3mc", "defect": "Zr on a site of Al next to Zr on a site of Al", "symbol": "Zr_Al–Zr_Al", "level": "(0/-1)", "series": ["Capture at the levels of Zr_Al–Zr_Al in wurtzite AlN", "Capture at the (0/-1) level of Zr_Al in wurtzite AlN, alone and with a neighbouring defect"], "method": "Every value is calculated by DFT, and not measured, in our plane-wave PAW DFT code. Each is under its method's name: the screened hybrid HSE06; DD-r²SCAN, which is r²SCAN with a share of 1/ε∞ = 0.236 of unscreened exact exchange; the middle-range hybrid HISS; or plain r²SCAN, whose gap is too narrow. The cell has 160 sites, on r²SCAN's lattice, with one mean-value k-point and smooth cutoffs centred on 480 eV (HSE06 and HISS) and 510 eV (DD-r²SCAN and r²SCAN). Each charge's start came from a search of many sites, shapes and spins in r²SCAN and HSE06, on an earlier build. HSE06 relaxed those starts. To find two states that a downhill path joins, one charge's structure is then given the other charge and relaxed. Each method relaxed both states at those spins, and followed each along the line through the minima, with closed shells kept unpolarised. Lower electronic states were searched for at both minima's structures, and not at the other points. The points take a looser SCF tolerance than the default, which moved a test's energy by under 0.2 meV. Where the carrier leaves its orbital on the defect, the difference of the two curves is extended as a straight line. Levels have Kumagai and Oba's correction (Phys. Rev. B 89, 195205), and count from that method's own band edges. The ions beyond the cell are added, as a second vibration that a point charge displaces, to the relaxation energies, Huang–Rhys factors, light, barriers and cross-sections. Cross-sections follow Alkauskas, Yan and Van de Walle (Phys. Rev. B 90, 075202), on each method's anharmonic curves. All take HSE06's electron–phonon coupling with the bands within 26 meV of the edge, uncorrected for the cell's charge, and a point charge's Sommerfeld factor at HSE06's harmonic mean mass. That analysis is by our own code. There is no spin–orbit coupling, dispersion term, vibrational entropy or narrowing of the gap by vibrations.", "lab_check": {"result": "This kind missed most of the marks that were set before it was compared with measurements. Only its levels passed. The figures are HSE06's, mostly for Si, Ge and GaN, and no gate oxide or silicon nitride was checked.", "levels": "Passed in HSE06 and DD-r²SCAN, and missed in the other two. 55 of 57 were found, and missed by 0.13 eV on average (10% of the gap), and by up to 0.67. DD-r²SCAN's missed by 0.13, HISS's by 0.18 and r²SCAN's by 0.28. Differences within a host missed by 0.14 eV, which is 90% of their mean size, though those over 0.2 eV had the right sign in 93% of pairs. The only three in oxides (Ga₂O₃ and ZnO) were all about 0.4 eV too shallow (34 to 71% of their depth). HSE06's gaps of GaN and AlN are 8% too narrow, and the other hybrids' 5 to 16% too wide. Oxides' gaps may be further off.", "relaxation_energies": "Missed. 20 were too large by 0.17 eV on average (53% of the measured mean), as an offset and not a factor, and the other hybrids' were larger still. In GaN about 0.07 eV of that comes from how the measured ones are defined. Changes within a host were good to 28%, and those over 0.1 eV had the right sign in 96% of pairs. Ten phonon energies were 37% too low, largely as they leave out the ions beyond the cell.", "light": "Missed. All 16 energies were too low, by 0.45 eV on average (17%; DD-r²SCAN's missed by 12% and HISS's by 11%) and by up to 1.3 in ZnO, though changes over 0.2 eV within a host all had the right sign. Ten widths in GaN were within 11% on average, but their order was unreliable.", "cross_sections": "Missed badly. 30 of 44 got a value. The 16 that release under three times their relaxation energy were off by a median factor of 10, and by up to 10⁵. The other 14 were off by a median factor of about 6,000, and by up to 10¹⁰ or more, nearly all too low, as were all 7 at attractive centres.", "barriers": "Missed. The cross-sections' own had a value for only 11, which missed by 0.02 eV on average, or as much as their size. Of the 16 classical barriers on the curves, 8 were under 0.1 eV, and the rest were 0.12 to 2.3 eV. So a high barrier or a small cross-section here doesn't show that the real capture is slow."}, "known_error": "A random sample, of 69 levels of 25 defects, was repeated in HSE06 in a cell about twice as large, at one k-point. In gaps over 2 eV the levels moved by 0.3% of the gap on average, the relaxation energies by 1.5% of their mean and the barriers by 5% of theirs. In narrower gaps those were 1.3%, 7% and 27%, the last mostly in a few cases. Cross-sections typically moved under twofold, but at worst by over 10⁵ (in Ge). By the later, fuller set of those repeats, about one in nine distances between the minima, and one in seven Huang–Rhys factors, moved by 10% or more. Searching 26 crossings in all coordinates changed their barriers by about 20% of their mean, and lowered 5 by over 0.1 eV. In a small cell, VASP's HSE06 repeated 172 sums of the two relaxation energies to 0.3% of their mean in the wider gaps, and to 0.5% in the narrower. In one more it ended in another electronic state, and was 55% higher. A barrier that rests on an extended curve is rough. Searching 61 defects again, with three times the random moves, found a lower state at 7 of their 183 stable charges (4%).", "definitions": "Q is the mass-weighted distance along the straight line from the higher charge's minimum (x = 0) to the lower's (x = 1). A charge's relaxation energy is its energy at the other's structure above its own minimum. Its phonon energy is from the cell's curvature along Q about that minimum, and its Huang–Rhys factor counts the phonons in its relaxation. A barrier on the curves is the least classical energy at which the two states meet, with the carrier at its band's edge. Tunnelling or a crossing off the line can make a real activation energy far lower, and a repulsive centre's field adds to it. Marcus's is (released − λ)²/4λ, for the mean relaxation energy λ, where the two are within twofold. A capture is inverted if it releases more than the final charge's relaxation energy. Light's energies are vertical ones, between the level and that band's edge. They're given where they lie in the gap and both charges keep the carrier on the defect, and don't show that it glows. A width is at half height, for a Gaussian. It takes one vibration along the line for all those in the cell, and so is narrower than they would give wherever soft and stiff ones both take part. A cross-section is for direct capture by many phonons alone, into one final structure, and is the coefficient over √(3kT/m), with the density-of-states mass. It leaves out capture through excited or hydrogen-like states, other vibrations, Auger capture and light, so a real one can be far larger. The carrier is taken to be in its band, though many oxides trap holes by themselves. A host's atom between the sites, with an empty site beside it, has sometimes just swung aside by about 1 Å, with its bonds whole. A small v is a vacancy.", "notes_with_values_in_HSE06_unless_they_name_another_method": ["Some of these results are doubtful; see the notes after them."], "band_gap_eV": {"HSE06": 5.59, "DD-r²SCAN": 6.65, "HISS": 6.62, "r²SCAN": 4.91}, "level_above_valence_band_eV": {"HSE06": 4.77, "DD-r²SCAN": 5.37, "HISS": 5.36, "r²SCAN": 4.22}, "distance_between_the_minima_u½Å": {"HSE06": 1.49, "DD-r²SCAN": 1.48, "HISS": 1.47, "r²SCAN": 1.47}, "longest_move_of_an_atom_Å": {"HSE06": 0.13, "DD-r²SCAN": 0.13, "HISS": 0.13, "r²SCAN": 0.13}, "part_of_each_relaxation_energy_from_ions_beyond_the_cell_eV": 0.2, "states": [{"charge": 0, "net_spin_μB": 2, "structure_in_HSE06": "One Zr lies on a 4-fold site of Al, with 5 N at 2.07 to 2.82 Å. One Zr lies 0.35 Å from a 4-fold site of Al, with 5 N at 2.08 to 2.77 Å. Those two atoms are 2.85 Å apart.", "relaxation_energy_eV": {"HSE06": 0.52, "DD-r²SCAN": 0.54, "HISS": 0.55, "r²SCAN": 0.51}, "phonon_energy_meV": {"HSE06": 35, "DD-r²SCAN": 37, "HISS": 37, "r²SCAN": 35}, "Huang_Rhys_factor": {"HSE06": 11.0, "DD-r²SCAN": 11.0, "HISS": 11.0, "r²SCAN": 11.0}}, {"charge": -1, "net_spin_μB": 1, "structure_in_HSE06": "One Zr lies on a 4-fold site of Al, with 5 N at 2.09 to 2.79 Å. One Zr lies 0.49 Å from a 4-fold site of Al, with 5 N at 2.11 to 2.62 Å. Those two atoms are 2.79 Å apart.", "relaxation_energy_eV": {"HSE06": 0.53, "DD-r²SCAN": 0.55, "HISS": 0.56, "r²SCAN": 0.52}, "phonon_energy_meV": {"HSE06": 36, "DD-r²SCAN": 37, "HISS": 38, "r²SCAN": 35}, "Huang_Rhys_factor": {"HSE06": 11.0, "DD-r²SCAN": 11.0, "HISS": 11.0, "r²SCAN": 11.0}}], "electron_capture": {"reaction": "Zr_Al–Zr_Al(0) + e⁻ → Zr_Al–Zr_Al(-1)", "centre": "neutral", "energy_released_eV": {"HSE06": 0.83, "DD-r²SCAN": 1.28, "HISS": 1.26, "r²SCAN": 0.68}, "barrier_on_the_curves_eV": {"HSE06": 0.04, "r²SCAN": 0.01}, "Marcus's_barrier_eV": {"HSE06": 0.04, "DD-r²SCAN": 0.24, "HISS": 0.22, "r²SCAN": 0.01}, "emitted_light_eV": {"HSE06": 0.3, "DD-r²SCAN": 0.72, "HISS": 0.69, "r²SCAN": 0.16}, "its_width_at_0_K_eV": {"DD-r²SCAN": 0.44, "HISS": 0.45}, "absorbed_light_that_frees_the_carrier_eV": {"HSE06": 1.35, "DD-r²SCAN": 1.82, "HISS": 1.81, "r²SCAN": 1.2}, "direct_multiphonon_cross_section_at_300_K_cm²": {"HSE06": 1.3e-15, "DD-r²SCAN": 4.2e-17, "HISS": 5.9e-17, "r²SCAN": 2.3e-15}, "its_range_among_the_hybrids_in_decades": 1.5, "in_HSE06": {"coupling_eV_per_u½Å": 0.029, "coupling_taken_at": "Zr_Al–Zr_Al(-1)", "Sommerfeld_factor_at_300_K": 1.0, "coefficient_at_300_K_cm³_per_s": 2.8e-08, "cross_section_cm²": {"150 K": 1.6e-15, "450 K": 1.2e-15}, "its_activation_energy_near_300_K_eV": 0.0}}, "hole_capture": {"reaction": "Zr_Al–Zr_Al(-1) + h⁺ → Zr_Al–Zr_Al(0)", "centre": "attractive", "energy_released_eV": {"HSE06": 4.77, "DD-r²SCAN": 5.37, "HISS": 5.36, "r²SCAN": 4.22}, "barrier_on_the_curves_eV": {"HSE06": "over 2.5", "DD-r²SCAN": "over 2.5", "HISS": "over 2.5", "r²SCAN": "over 2.5"}, "Marcus's_barrier_eV": {"HSE06": "over 2.5", "DD-r²SCAN": "over 2.5", "HISS": "over 2.5", "r²SCAN": "over 2.5"}, "emitted_light_eV": {"HSE06": 4.24, "DD-r²SCAN": 4.83, "HISS": 4.81, "r²SCAN": 3.71}, "its_width_at_0_K_eV": {"HSE06": 0.43, "DD-r²SCAN": 0.44, "HISS": 0.44, "r²SCAN": 0.43}, "absorbed_light_that_frees_the_carrier_eV": {"HSE06": 5.3, "DD-r²SCAN": 5.92, "HISS": 5.92, "r²SCAN": 4.74}, "doubts_on_the_cross_section": "In HSE06 the capture releases over three times its relaxation energy, where one vibration gives far too little, and other routes usually take over. An attractive centre often captures much faster through its hydrogen-like states.", "direct_multiphonon_cross_section_at_300_K_cm²": {"HSE06": "under 1e-24", "DD-r²SCAN": "under 1e-24", "HISS": "under 1e-24", "r²SCAN": "under 1e-24"}, "in_HSE06": {"coupling_eV_per_u½Å": 0.0005, "coupling_taken_at": "Zr_Al–Zr_Al(0)", "Sommerfeld_factor_at_300_K": 16.0}}, "agreement_between_methods": {"the_level_lies": {"in the gap's upper half": "HSE06, DD-r²SCAN, HISS and r²SCAN"}, "the_lower_barrier_on_the_curves_is": {"the electron's": "HSE06, DD-r²SCAN, HISS and r²SCAN"}, "the_electron's_capture_is": {"inverted": "HSE06, DD-r²SCAN, HISS and r²SCAN"}, "the_hole's_capture_is": {"inverted": "HSE06, DD-r²SCAN, HISS and r²SCAN"}, "range_of_λ_among_the_hybrids_as_percent_of_its_mean": 6}, "atoms_in_HSE06": {"orbital_that_takes_the_carrier": "By Löwdin's projections at x = 0.5 and one k-point, which can make like atoms differ, it has 42% on Zr1 (mostly d) and 37% on Zr2 (mostly d), and 1% on the half of the atoms that is furthest from the defect.", "bonds_and_near_distances_that_change_most_Å_from_0_to_-1": ["N6–Zr2 2.770 → 2.620", "N7–Zr2 2.250 → 2.387", "N6–Zr1 2.121 → 2.174", "N3–Zr1 2.153 → 2.186", "N8–Zr1 2.821 → 2.793", "N3–Zr2 2.084 → 2.108"], "columns": "atom | place at x = 0, in Å from the defect's middle | move to x = 1, in Å | moments at x = 0 and 1, in μB | Bader charges likewise", "nearest_atoms": ["Zr1 | 0.75 0.44 -1.13 | 0.02 0.01 -0.03 | 0.58 0.19 | 1.96 1.73", "Zr2 | -0.75 -0.44 1.13 | -0.01 -0.01 -0.13 | 0.68 0.35 | 1.91 1.69", "N1 | 2.48 -0.58 -1.65 | 0.03 -0.03 0.00 | 0.02 0.01 | -2.32 -2.35", "N2 | 0.74 2.45 -1.65 | -0.01 0.04 0.00 | 0.02 0.01 | -2.32 -2.35", "N3 | 1.05 0.61 0.99 | 0.01 0.01 0.01 | 0.08 0.03 | -2.19 -2.22", "N4 | -2.57 0.55 0.83 | -0.03 0.04 0.00 | 0.04 0.03 | -2.34 -2.37", "N5 | -0.82 -2.51 0.83 | 0.02 -0.04 0.00 | 0.04 0.03 | -2.34 -2.37", "N6 | -1.04 -0.60 -1.62 | -0.04 -0.02 0.02 | 0.06 0.04 | -2.36 -2.41", "N7 | -0.79 -0.45 3.38 | -0.01 0.00 0.01 | 0.03 0.01 | -2.36 -2.39", "N8 | 0.73 0.43 -3.95 | 0.00 0.00 0.00 | 0.00 0.00 | -2.47 -2.48"]}, "curves_in_HSE06": {"columns": "x | Q in u½Å | the cell's energy in eV above its own minimum, of Zr_Al–Zr_Al(0) | of Zr_Al–Zr_Al(-1). Brackets mark a point that the curve leaves out, as one charge's electrons are changing their state there or before it, and a dash one that wasn't obtained.", "points": ["-2.69 | -4.01 | 2.621 | (4.168)", "-2.01 | -3.00 | 1.417 | 2.933", "-1.34 | -2.00 | 0.611 | 1.779", "-0.66 | -0.98 | 0.143 | 0.897", "0.00 | 0.00 | 0.000 | 0.331", "0.25 | 0.37 | 0.020 | 0.187", "0.50 | 0.75 | 0.081 | 0.084", "0.75 | 1.12 | 0.182 | 0.021", "1.00 | 1.49 | 0.324 | 0.000", "1.65 | 2.46 | 0.882 | 0.144", "2.31 | 3.45 | 1.751 | 0.609", "2.98 | 4.44 | 2.926 | 1.410", "3.65 | 5.45 | 4.475 | 2.611"]}, "host_crystal": {"primitive_cell_Å": ["3.1071 0.0000 0.0000", "-1.5536 2.6908 0.0000", "0.0000 0.0000 4.9789"], "supercell_matrix": [[-4, 0, 0], [1, -2, 2], [2, 5, 0]], "nearest_image_Å": 12.4, "means_over_directions_in_r²SCAN": {"optical_permittivity": 4.24, "static_permittivity": 8.23, "mean_longitudinal_optical_phonon_meV": 113}, "masses_of_one_band_and_valley_in_HSE06": {"electron": {"density_of_states": 0.3, "harmonic_mean": 0.3}, "hole": {"density_of_states": 1.6, "harmonic_mean": 0.64}}}, "notes_on_the_results": {"notes_with_values_in_HSE06_unless_they_name_another_method": ["In the search for starts Zr_Al–Zr_Al(0) had another spin within 0.1 eV, so its spin is undecided."]}, "run_times": ["HSE06 relaxation and search for lower electronic states in our DFT code, 3 runs (160 atoms): 23 to 33 s each on one H100.", "HSE06 in our DFT code: both charges' relaxations, the points of both curves, and the searches for lower electronic states (160 atoms): 204 s on one H100.", "HSE06 relaxation of the perfect supercell, and band edges in the primitive cell, in our DFT code (160 atoms): 16 s on one H200.", "HSE06 electron–phonon couplings with the band edges in our DFT code (160 atoms): 105 s on one H100.", "DD-r²SCAN in our DFT code: both charges' relaxations, the points of both curves, and the searches for lower electronic states (160 atoms): 215 s on one H100.", "DD-r²SCAN relaxation of the perfect supercell, and band edges in the primitive cell, in our DFT code (160 atoms): 17 s on one H200.", "HISS in our DFT code: both charges' relaxations, the points of both curves, and the searches for lower electronic states (160 atoms): 210 s on one H100.", "HISS relaxation of the perfect supercell, and band edges in the primitive cell, in our DFT code (160 atoms): 34 s on one H200.", "r²SCAN in our DFT code: both charges' relaxations, the points of both curves, and the searches for lower electronic states (160 atoms): 840 s on 32 vCPUs (Intel Xeon 6975P-C).", "r²SCAN relaxation of the perfect supercell, and band edges in the primitive cell, in our DFT code (160 atoms): 12 s on one H200."]}